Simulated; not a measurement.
{"fragment": "HCO", "formula": "CHO", "covered_by": "F*, 14 in the cell, or 12.8 a nm²", "face": "Ir(211)", "about": "Part of a network of reactions for the thermal atomic layer deposition of Ir on itself. The slab was cut from the crystal at rev-vdW-DF2's lattice (a = 3.859 Å), and is 8.5 Å thick, with its lowest 50% of atoms held. It has (111) terraces three atoms wide, between (100) steps. In rev-vdW-DF2's tests of this slab with Cl, CO and an adatom, a finer k-mesh than the energies' moved an energy of adsorption by up to 0.008 eV (0.4%), a wider cell (where the site was the same) by 0.009 eV (0.5%), and more held layers by 0.02 eV (1.2%), where the percentages are of those energies' mean size.", "method": "Plane-wave PAW DFT in our DFT code. rev-vdW-DF2 made the structures and vibrations, from starts that learned potentials proposed, and r²SCAN+rVV10, optB88-vdW and RPBE are single points on those structures. optB88-vdW is close kin to rev-vdW-DF2, so their agreement shows little. RPBE has no dispersion, so it binds large fragments too weakly, to the slab and to each other. A star marks what is adsorbed. Energies are electronic, with no zero-point energy unless they say so. PET-MAD ran with D3 dispersion. The slab is Ir72, with its lowest 36 atoms held, in a cell of 1.09 nm² by 25 Å, with a dipole correction. Its k-mesh is 2×2 shifted for structures and 3×3 shifted for energies, which are extrapolated from a Gaussian smearing of 0.2 eV. Each energy had a search for lower electronic states. rev-vdW-DF2's also tested for a magnet, and the other methods have spin only where it found one. In a bond or a structure the slab's atoms are marked (s) and the layer's (l), and z is from the slab's highest atom under the layer alone. Atoms count as bonded within 1.22 times the sum of their covalent radii plus 0.1 Å, and hollows of different stacking aren't told apart. Wavenumbers are with the slab held still, so by the reduced mass the stretch of a bond to one of its atoms is too low, by up to about half where that atom is much the lighter. The layer is held still too, so the stretch of a heavy atom's bond to one of its light atoms can be several times too low. The layer's copies are spectators, and whatever the equation names is added to them. Every structure has that same count, which stay whole on the slab but are arranged anew, and its energy is taken against the layer alone, as its own search arranged it, which needn't be the lowest way. What is added can squeeze the spectators into the rest of a small cell, which can cost more than on a wide face at this coverage. Only a metal atom that is added, bare or in a complex, may bond to spectators, and not if one of its ligands is their like. Any other bond to one counts as another species, and so as another step. Whether such a layer would form, or last at a process's temperature, isn't tested here.", "the_layer_alone_in_rev-vdW-DF2": {"copies_by_their_bonds": {"F to 2 Ir": 8, "F to 1 Ir": 6}}, "known_errors": ["Against 9 binding energies of H, O and small molecules on Ru, Rh and Ir, derived from measurements, the mean absolute error was 0.33 eV (29% of the mean size) in rev-vdW-DF2, 0.49 (43%) in r²SCAN+rVV10, 0.33 (29%) in optB88-vdW and 0.29 (25%) in RPBE. In rev-vdW-DF2, all of them were too strong. RPBE's error is mostly that of NH₃ and two alkanes, which it binds too weakly or not at all. In rev-vdW-DF2, 7 differences between them of over 0.2 eV (0.61 on average) were 25% off, and 100% had the right sign. So rev-vdW-DF2 missed our pass mark (0.2 eV and 25%, with differences under 50% off and 85% right in sign). Trends between faces are barely tested. No measured case had a halogen, a precursor or a large ligand, or was on Mo or a compound.", "That check is of clean faces. Among spectators only two values were checked, water's binding among O on Ru and CO's barrier to burning among O on Rh (with 0.44 of a layer, against the measured 0.5), and the mean absolute error was 0.18 eV (20% of the mean size) in rev-vdW-DF2, 0.33 (37%) in r²SCAN+rVV10, 0.18 (21%) in optB88-vdW and 0.27 (30%) in RPBE. These are too few for a pass.", "A lower arrangement may exist. A fragment that is no step's reactant has seldom had such a start.", "Of 161 random states and tops on covered faces, a search twice as long from another seed found one lower by over 0.1 eV for 29 (18%), by 1.12 eV at most, and only a higher one for 25. It found one for 1 of the 2 that had none.", "In 14 random cases with no spin in the narrower cells, VASP's r²SCAN+rVV10 gave the saddles' heights over their two ends within 0.008 eV of this program's on average (1.0% of their mean size), and 0.04 eV at worst."], "search": "The learned potential PET-MAD relaxed 68 starts, and then 32 changes to the lowest. Some were set aside, as a spectator rose out of contact with the slab (15 starts); it bonded to a spectator (10 starts); it broke up (2 starts). Another learned potential relaxed the lowest again. DFT relaxed 4 of the proposed structures.", "reaction": "CH4(g) + H2O(g) → HCO* + 2.5 H2(g)", "its_energy_eV": {"covered": {"rev-vdW-DF2": 1.83, "r²SCAN+rVV10": 1.64, "optB88-vdW": 1.8, "RPBE": 3.0, "range": "1.36 eV, 66% of their mean size (0.19 eV without RPBE)", "signs": "agree"}, "clean": {"rev-vdW-DF2": 0.65, "r²SCAN+rVV10": 0.71, "optB88-vdW": 0.6, "RPBE": 1.18}}, "rise_from_the_clean_face_eV": {"rev-vdW-DF2": 1.18, "r²SCAN+rVV10": 0.93, "optB88-vdW": 1.19, "RPBE": 1.82, "range": "0.89 eV, 70% of their mean size (0.26 eV without RPBE)", "signs": "agree"}, "in_rev-vdW-DF2": {"bonded": "C to 1 Ir; O to 1 Ir", "bonded_on_the_clean_face": "C to 1 Ir; O to 1 Ir", "bonds_to_the_slab_Å": {"C1–Ir(s)": [1.97], "O3–Ir(s)": [2.14]}, "own_bonds_Å": {"C1–H2": 1.11, "C1–O3": 1.24}, "bader_charge_e": -0.02, "bader_charges_e": {"C1": 0.79, "H2": 0.16, "O3": -0.97}, "work_function_eV": {"the_layer_alone": 7.7, "with_it": 7.09}, "wavenumbers_cm-1": "178 264 308 400 623 814 1190 1476 2950", "to_the_nearest_spectators_Å": ["C1–F(l) 2.45", "O3–F(l) 2.67", "C1–F(l) 2.69"], "structure_Å": "C1 0.00 0.00 1.57; H2 -0.19 0.35 2.60; O3 -0.11 -1.20 1.28; Ir(s) 0.44 1.33 0.18; Ir(s) 0.17 -1.05 -0.84; F(l) -2.35 0.45 1.04; F(l) -2.51 -2.09 0.50; F(l) -0.61 2.63 1.54"}, "run_times": ["a search for a fragment's layers with the learned potential PET-MAD (98 atoms): 3,313 s on 16 vCPUs (AMD EPYC).", "anneals by molecular dynamics, and relaxations with a learned potential, and not DFT (86 atoms): 99 s on one shared H100.", "relaxations with a learned potential, and not DFT, 2 runs (86 to 89 atoms): 2 s each on one shared H100.", "rev-vdW-DF2 relaxation of a slab in our DFT code, 9 runs (86 to 89 atoms): 66 to 327 s each on 16 vCPUs (AMD EPYC, Intel Xeon).", "rev-vdW-DF2 single point on a slab in our DFT code, with a search for lower electronic states, 4 runs (86 to 89 atoms): 36 to 457 s each on 16 vCPUs (AMD EPYC).", "a search for a fragment's poses with the learned potential PET-MAD (75 atoms): 205 s on 16 vCPUs (Intel Xeon).", "a search for a fragment's poses among spectators with the learned potential PET-MAD (89 atoms): 409 s on 16 vCPUs (AMD EPYC).", "r²SCAN+rVV10 single point on a slab in our DFT code, with a search for lower electronic states, 2 runs (86 to 89 atoms): 187 to 421 s each on 16 vCPUs (AMD EPYC, Intel Xeon).", "optB88-vdW single point on a slab in our DFT code, with a search for lower electronic states, 2 runs (86 to 89 atoms): 60 to 81 s each on 16 vCPUs (AMD EPYC).", "RPBE single point on a slab in our DFT code, with a search for lower electronic states, 2 runs (86 to 89 atoms): 53 to 81 s each on 16 vCPUs (AMD EPYC).", "rev-vdW-DF2 force constants of an adsorbate by finite differences in our DFT code (89 atoms): 432 s on 16 vCPUs (AMD EPYC)."]}